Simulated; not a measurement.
{"step": "CHCHCHCCHCO* → CCHCHCCHCO* + H*", "face": "Ir(111)", "about": "Part of a network of reactions for the thermal atomic layer deposition of Ir on itself. The slab was cut from the crystal at rev-vdW-DF2's lattice (a = 3.859 Å), and is 11.1 Å thick, with its lowest 67% of atoms held. In rev-vdW-DF2's tests of this slab with Cl, CO and an adatom, a finer k-mesh than the energies' moved an energy of adsorption by up to 0.02 eV (1.0%), a wider cell (where the site was the same) by 0.05 eV (2.3%), and more held layers by 0.06 eV (2.9%), where the percentages are of those energies' mean size.", "method": "Plane-wave PAW DFT in our DFT code. rev-vdW-DF2 made the structures and vibrations, from starts that learned potentials proposed, and r²SCAN+rVV10, optB88-vdW and RPBE are single points on those structures. optB88-vdW is close kin to rev-vdW-DF2, so their agreement shows little, and RPBE has no dispersion, so it binds large fragments too weakly. A star marks what is adsorbed. Each fragment is alone in its cell on a clean face, where a film that grows is crowded and rough. Energies are electronic, with no zero-point energy unless they say so. The slab is Ir96, with its lowest 64 atoms held, in a cell of 1.03 nm² by 27.5 Å, with a dipole correction. Its k-mesh is 2×2 shifted for structures and 3×3 shifted for energies, which are extrapolated from a Gaussian smearing of 0.2 eV. Each energy had a search for lower electronic states. rev-vdW-DF2's also tested for a magnet, and the other methods have spin only where it found one. Wavenumbers are with the slab held still, so by the reduced mass the stretch of a bond to one of its atoms is too low, by up to about half where that atom is much the lighter. Reactants and products are each at their lowest found, and apart, from runs that aren't among those timed here. Atoms count as bonded within 1.22 times the sum of their covalent radii plus 0.1 Å, and hollows of different stacking aren't told apart.", "search": "The learned potential PET-MAD began 18 scans and 40 guesses with the bonds half made, and refined the lowest, which it also tried at 24 other places. Another learned potential climbed from 32 copies of the lowest tops. DFT tried 3 of the lowest paths, and a lower one may exist. Moves between sites and conformers are taken to be faster than the step. One calculator jumped between all these structures, which is the likely cause of any warning on its trajectory's energy.", "known_errors": ["Against 15 barriers of small molecules on Ru, Rh, Ir and NiAl, derived from measurements (three are those of functionals that match molecular beams, one of them RPBE), the mean absolute error was 0.41 eV (46% of the mean size) in rev-vdW-DF2, 0.50 (55%) in r²SCAN+rVV10, 0.35 (39%) in optB88-vdW and 0.16 (18%) in RPBE. On average rev-vdW-DF2 put the 7 from the gas 0.56 eV (77%) too low, the 5 splittings on the surface 0.29 eV (31%) too low and the 3 recombinations 0.28 eV (22%) too high. In rev-vdW-DF2, 29 differences between them of over 0.2 eV (0.87 on average) were 58% off, and 86% had the right sign. So rev-vdW-DF2 missed our pass mark (0.2 eV and 25%, with differences under 50% off and 85% right in sign). RPBE met it. Trends between faces are barely tested. No measured case had a halogen, a precursor or a large ligand, or was on Mo or a silicide.", "A random 162 steps were searched again on PET-MAD alone, about three times as hard and from another seed. In rev-vdW-DF2 its top was over 0.1 eV lower (about 14% of a typical barrier) in 24, and that much higher in 11. Only 10 of the lower ones were converged saddles that lead to the products, and those were at most 0.5 eV lower.", "As a test of the program alone, VASP made r²SCAN+rVV10 single points on the same structures for 1099 steps of smaller fragments without spin. Its barriers differed from our DFT code's by a mean 0.004 eV (0.6% of their mean size), and by at most 0.03."], "outcome": "The top is a saddle that was converged on DFT's forces, with a negative curvature along its mode. DFT relaxations from its two sides gave the structures before and after it. Those could stop at 0.05 eV/Å, so either may be a shelf and no true minimum.", "top_above_the_reactants_eV": {"rev-vdW-DF2": 0.53, "r²SCAN+rVV10": 0.63, "optB88-vdW": 0.56, "RPBE": 0.37, "range": "0.26 eV, 50% of their mean size (0.10 eV without RPBE)"}, "reaction_energy_eV": {"rev-vdW-DF2": 0.03, "r²SCAN+rVV10": 0.11, "optB88-vdW": 0.05, "RPBE": -0.14, "range": "0.25 eV, of values near zero (0.08 eV without RPBE)", "signs": "differ, but only by RPBE's"}, "rates": {"about": "By transition-state theory, at kT/h over the highest in free energy of the top and the two sides, with no tunnelling, diffusion or count of equivalent paths. Where two fragments meet, a constant is per site, and is to be multiplied by both coverages. The adsorbate's atoms vibrate harmonically on a rigid slab, with imaginary modes and those under 50 cm⁻¹ raised to that, which understates the entropy of what is loosely bound.", "°C": [200, 300, 400], "forward": {"rev-vdW-DF2_zero_point_change_to_the_top_eV": -0.15, "rev-vdW-DF2_prefactor_over_the_top_at_300_°C_per_s": "3.1e+13", "log10_rate_constant_per_s": {"rev-vdW-DF2": [9.4, 10.2, 10.8], "r²SCAN+rVV10": [8.3, 9.3, 10.0], "optB88-vdW": [9.0, 9.9, 10.5], "RPBE": [11.1, 11.6, 11.9], "range": [2.8, 2.3, 1.9], "range_without_RPBE": [1.1, 0.9, 0.8]}}, "backward": {"rev-vdW-DF2_zero_point_change_to_the_top_eV": -0.04, "rev-vdW-DF2_prefactor_over_the_top_at_300_°C_per_s": "4.8e+12", "log10_rate_constant_per_s": {"rev-vdW-DF2": [7.8, 8.7, 9.3], "r²SCAN+rVV10": [7.5, 8.5, 9.1], "optB88-vdW": [7.6, 8.5, 9.1], "RPBE": [7.6, 8.5, 9.2], "range": [0.3, 0.2, 0.2], "range_without_RPBE": [0.3, 0.2, 0.2]}}}, "in_rev-vdW-DF2": {"apart": {"CHCHCHCCHCO*": "C to 2 Ir (×3); C to 1 Ir (×3); O to 1 Ir", "CCHCHCCHCO*": "C to 3 Ir (×2); C to 1 Ir (×4)", "H*": "H to 1 Ir"}, "along_the_path": {"before": {"eV_against_the_top_on_the_structures_mesh": -0.55, "parting_C1–H2_Å": 1.1, "bonded": "C to 2 Ir; C to 1 Ir (×4); C to 3 Ir"}, "top": {"eV_against_the_top_on_the_structures_mesh": 0.0, "parting_C1–H2_Å": 1.5, "bonded": "C to 3 Ir; H to 1 Ir; C to 1 Ir (×4); C to 2 Ir"}, "after": {"eV_against_the_top_on_the_structures_mesh": -0.46, "parting_C1–H2_Å": 2.43, "bonded": "C to 3 Ir; H to 1 Ir; C to 1 Ir (×4); C to 2 Ir"}}, "at_the_top": {"bonds_to_the_slab_Å": {"C1–Ir(s)": [1.99, 2.09, 2.14], "H2–Ir(s)": [1.7], "C3–Ir(s)": [2.15], "C5–Ir(s)": [2.18], "C7–Ir(s)": [2.02, 2.33], "C8–Ir(s)": [2.16], "C10–Ir(s)": [2.08]}, "own_bonds_Å": {"C1–C3": 1.46, "C3–C5": 1.52, "C5–C7": 1.46, "C7–C8": 1.47, "C8–C10": 1.51, "C10–O11": 1.21}, "bader_charge_e": -0.69, "bader_charges_e": {"C1": -0.34, "C3": -0.04, "C5": -0.06, "C7": -0.19, "C8": -0.09, "C10": 0.88, "O11": -1.06}, "work_function_eV": {"clean": 5.75, "with_it": 5.29}, "d_band_centre_of_the_bonded_atoms_when_clean_eV": -2.13, "largest_move_of_a_slab_atom_Å": 0.18, "wavenumbers_cm-1": "859i 69 176 242 269 318 390 421 449 458 484 539 550 569 581 607 614 825 883 901 917 964 1061 1113 1134 1234 1247 1295 1675 1817 2980 2984 3018", "structure_Å": "C1 0.00 0.00 1.35; H2 1.25 -0.69 1.84; C3 -0.28 1.25 2.05; H4 0.43 1.64 2.78; C5 -1.71 1.76 2.10; H6 -2.36 1.33 2.89; C7 -1.99 3.12 1.66; C8 -3.11 3.97 2.07; H9 -3.75 3.64 2.90; C10 -2.83 5.46 2.07; O11 -2.94 6.18 3.03; Ir(s) 1.58 -0.84 0.18; Ir(s) 0.28 1.57 0.00; Ir(s) -1.22 -0.90 0.07; Ir(s) -2.52 1.48 0.09; Ir(s) -1.06 3.88 0.03; Ir(s) -3.92 3.87 0.07; Ir(s) -2.50 6.21 0.17"}}, "run_times": ["a search for a fragment's poses with the learned potential PET-MAD (107 atoms): 780 s on 16 vCPUs (AMD EPYC).", "a search for a step's saddles with the learned potential PET-MAD (107 atoms): 1,082 s on 16 vCPUs (AMD EPYC).", "rev-vdW-DF2 search for a saddle and its ends in our DFT code, with the learned potential PET-MAD choosing the steps, 2 runs (107 atoms): 611 to 1,044 s each on 16 vCPUs (AMD EPYC).", "rev-vdW-DF2 relaxation of a slab in our DFT code (96 atoms): 58 s on 16 vCPUs (AMD EPYC).", "rev-vdW-DF2 single point on a slab in our DFT code, with a search for lower electronic states, 3 runs (96 to 107 atoms): 30 to 670 s each on 16 vCPUs (AMD EPYC).", "r²SCAN+rVV10 single point on a slab in our DFT code, with a search for lower electronic states, 2 runs (96 to 107 atoms): 206 to 364 s each on 16 vCPUs (AMD EPYC).", "optB88-vdW single point on a slab in our DFT code, with a search for lower electronic states, 2 runs (96 to 107 atoms): 52 to 100 s each on 16 vCPUs (AMD EPYC).", "RPBE single point on a slab in our DFT code, with a search for lower electronic states, 2 runs (96 to 107 atoms): 39 to 89 s each on 16 vCPUs (AMD EPYC).", "searches for saddles and their ends with a learned potential, and not DFT (107 atoms): 10 s on one shared H100.", "rev-vdW-DF2 force constants of an adsorbate by finite differences in our DFT code, 2 runs (107 atoms): 962 to 1,213 s each on 16 vCPUs (AMD EPYC)."]}